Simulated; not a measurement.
{"formula": "Ni2RhSn4", "space_group": "R-3m", "property": "optical response and colour of a metal", "method": {"name": "r²SCAN", "program": "dft", "known_error": "In our tests on 21 metals, its reflectance near 633 nm missed the measured one by 4 percentage points in the median, but by 19 to 28 in copper, TiN and AuAl₂, and in an earlier test by 38 in VN."}, "notes": ["The spectrum is that of independent particles, without local fields or spin–orbit coupling. The free electrons' damping isn't calculated, but taken as 0.1 eV. The transitions between bands are smeared by 0.1 eV, and their lifetimes, which would smooth peaks and dips, are left out.", "A reflectance is a flat surface's at normal incidence, and the colour is that of its mirror reflection in daylight. They and ε are means over polarisations. The film is free-standing and has that mean ε, and the sunlight is AM1.5G. The sphere is far smaller than the wavelength, and a value for a range is a mean over photon energy. The dip is the lowest clear local minimum from 390 to 750 nm, and its place is only rough.", "The lowest plasmon is taken as the first energy at which ε₁ rises through zero with an ε₂ under 2, or under 5 if that zero is sharp. The strongest peak of energy loss can lie far higher. Over 8 eV ε₁ often grazes zero, so the plasmon can be many eV wide, and another zero could have counted. Its energy hasn't been tested against measurement."], "values": {"unscreened_plasma_energy_of_free_electrons_eV": 5.9, "least_unscreened_plasma_energy_over_polarisations_eV": 4.2, "polarisation_of_plasmon_and_onset": "across c", "lowest_plasmon_eV": 15.22, "interband_onset_eV": null, "reflectance_percent": {"450 nm": 55, "550 nm": 52, "633 nm": 52, "650 nm": 51}, "permittivity_at_633_nm": {"ε1": 2.6, "ε2": 18}, "dip_in_reflectance": {"wavelength_nm": 670, "reflectance_percent": 51}, "interband_ε2": {"0.5 eV": 45, "0.75 eV": 39, "1 eV": 21, "1.25 eV": 20, "1.5 eV": 16, "2 eV": 18, "3 eV": 16, "5 eV": 8.8}, "colour_CIELAB": {"L*": 78, "a*": 0, "b*": -2, "C*": 2}, "sunlight_absorbed_by_an_opaque_piece_percent": 39, "daylight_through_a_10_nm_film_percent": 24, "width_of_hyperbolic_range_eV": 0.0, "absorption_of_a_small_sphere_in_water_um2_per_um3": {"400 to 700 nm": 13, "700 to 1350 nm": 6.2}, "mean_interband_ε2_from_800_to_2500_nm": 27}, "structure": {"cell": {"a": 4.095, "c": 27.221}, "sites": [["Ni", "6c", 0, 0, 0.0976], ["Rh", "3a", 0, 0, 0], ["Sn", "6c", 0, 0, 0.2001], ["Sn", "6c", 0, 0, 0.3814]], "relaxed_in": "r²SCAN", "starting_structure": "a calculated one from the Alexandria database"}, "ground_state": {"method": "r²SCAN", "program": "dft", "energy_above_hull_meV_per_atom": 52, "magnetic_order": "none"}, "notes_on_the_results": {"notes": ["The free electrons' plasma energy is 5.90 eV (6.6 across c and 4.2 along c). The plasmon is given for light polarised across c, where the crystal conducts best. With the transitions between bands, the lowest plasmon lies at 15.22 eV, where that polarisation's ε₁ rises through zero and ε₂, with the free electrons' part, is 0.70.", "Up to 8 eV, the mean ε₂ of the transitions between bands has a local peak of 20 at 2.4 eV. For light polarised across c, the ε₂ of the transitions between bands is already over 1 at 0.3 eV, the lowest energy that is looked at, so no onset is given. A clear window, in which it stays under 1 just above the plasmon, is looked for only where the plasmon lies under 5 eV.", "At 633 nm, by axis, ε is −2.3 + 19i across c and 12 + 16i along c. Depending on the polarisation, it reflects 55% across c and 45% along c, a contrast of 10 points.", "The absorption of a small sphere of it in water has no strong, clear peak between 0.5 and 5 eV, but rises to 61 μm² per μm³ by 5 eV. The sphere's plasmon needs ε₁ near −3.5 and a small ε₂.", "From 1.19 eV to 3.73 eV, ε₁ is negative for one polarisation and positive for another. But to count as hyperbolic it has to be larger in size than ε₂ in both, and no such range is 0.05 eV wide. Within that stretch it comes nearest at 1.60 eV, where ε is −9.2 + 17i across c and 7.5 + 14i along c."]}, "run_times": {"this_property": ["r²SCAN single point with independent-particle optics (7 atoms, 578 k-points, 289-point k-mesh for the optics, 111 bands, k·p interpolation between the k-points): 87 s on 4 vCPUs (AMD EPYC)."]}}